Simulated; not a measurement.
{"step": "CH3NH* → CH3N* + H*", "face": "Ti₅Si₃(0001)", "about": "Part of a network of reactions for the thermal atomic layer deposition of Ti5Si3 on itself. The slab was cut from the crystal at rev-vdW-DF2's lattice (a = 7.444, c = 5.105 Å), and is 7.7 Å thick, with its lowest 53% of atoms held and Si and Ti outermost. In rev-vdW-DF2 it had the lowest surface energy of 13 endings of 3 low-index faces that aren't polar, each in its smallest cell, at chemical potentials midway between those of the film's equilibria with its two neighbouring solids. It's a magnet in rev-vdW-DF2, with up to 0.3 μB on an atom, and the learned potentials that proposed its structures take no spin. In rev-vdW-DF2's tests of this slab with Cl, CO and an adatom, a finer k-mesh than the energies' moved an energy of adsorption by up to 0.005 eV (0.2%), and more held layers by 0.08 eV (3.8%), where the percentages are of those energies' mean size. The moments lie in the slab's held underside, and the calculated crystal has none. They vary by a few μB a cell with the method and the k-mesh, at little cost in energy. r²SCAN+rVV10 would make the clean slab a stronger magnet, and 10 meV an atom lower than without spin, but that state isn't used.", "method": "Plane-wave PAW DFT in our DFT code. rev-vdW-DF2 made the structures and vibrations, from starts that learned potentials proposed, and r²SCAN+rVV10, optB88-vdW and RPBE are single points on those structures. optB88-vdW is close kin to rev-vdW-DF2, so their agreement shows little, and RPBE has no dispersion, so it binds large fragments too weakly. A star marks what is adsorbed. Each fragment is alone in its cell on a clean face, where a film that grows is crowded and rough. Energies are electronic, with no zero-point energy unless they say so. The slab is Ti54Si36, with its lowest 48 atoms held, in a cell of 1.44 nm² by 25 Å, with a dipole correction. Its k-mesh is 2×2 shifted for structures and 3×3 shifted for energies, which are extrapolated from a Gaussian smearing of 0.2 eV. Each energy had a search for lower electronic states. rev-vdW-DF2's also tested for a magnet, and the other methods have spin only where it found one. Wavenumbers are with the slab held still, so by the reduced mass the stretch of a bond to one of its atoms is too low, by up to about half where that atom is much the lighter. Reactants and products are each at their lowest found, and apart, from runs that aren't among those timed here. Atoms count as bonded within 1.22 times the sum of their covalent radii plus 0.1 Å, and hollows of different stacking aren't told apart.", "search": "The learned potential PET-MAD began 18 scans and 40 guesses with the bonds half made, and refined the lowest, which it also tried at 24 other places. Another learned potential climbed from 32 copies of the lowest tops. DFT tried 3 of the lowest paths, and a lower one may exist. Moves between sites and conformers are taken to be faster than the step. One calculator jumped between all these structures, which is the likely cause of any warning on its trajectory's energy.", "known_errors": ["Against 15 barriers of small molecules on Ru, Rh, Ir and NiAl, derived from measurements (three are those of functionals that match molecular beams, one of them RPBE), the mean absolute error was 0.41 eV (46% of the mean size) in rev-vdW-DF2, 0.50 (55%) in r²SCAN+rVV10, 0.35 (39%) in optB88-vdW and 0.16 (18%) in RPBE. On average rev-vdW-DF2 put the 7 from the gas 0.56 eV (77%) too low, the 5 splittings on the surface 0.29 eV (31%) too low and the 3 recombinations 0.28 eV (22%) too high. In rev-vdW-DF2, 29 differences between them of over 0.2 eV (0.87 on average) were 58% off, and 86% had the right sign. So rev-vdW-DF2 missed our pass mark (0.2 eV and 25%, with differences under 50% off and 85% right in sign). RPBE met it. Trends between faces are barely tested. No measured case had a halogen, a precursor or a large ligand, or was on Mo or a silicide.", "A random 162 steps were searched again on PET-MAD alone, about three times as hard and from another seed. In rev-vdW-DF2 its top was over 0.1 eV lower (about 14% of a typical barrier) in 24, and that much higher in 11. Only 10 of the lower ones were converged saddles that lead to the products, and those were at most 0.5 eV lower.", "As a test of the program alone, VASP made r²SCAN+rVV10 single points on the same structures for 1099 steps of smaller fragments without spin. Its barriers differed from our DFT code's by a mean 0.004 eV (0.6% of their mean size), and by at most 0.03."], "outcome": "The top is a saddle that was converged on DFT's forces, with a negative curvature along its mode. DFT relaxations from its two sides gave the structures before and after it. Those could stop at 0.05 eV/Å, so either may be a shelf and no true minimum.", "top_above_the_reactants_eV": {"rev-vdW-DF2": 0.36, "r²SCAN+rVV10": 0.38, "optB88-vdW": 0.4, "RPBE": 0.45, "range": "0.09 eV, 23% of their mean size (0.04 eV without RPBE)"}, "reaction_energy_eV": {"rev-vdW-DF2": -1.9, "r²SCAN+rVV10": -2.0, "optB88-vdW": -1.88, "RPBE": -1.72, "range": "0.28 eV, 15% of their mean size (0.12 eV without RPBE)", "signs": "agree"}, "rates": {"about": "By transition-state theory, at kT/h over the highest in free energy of the top and the two sides, with no tunnelling, diffusion or count of equivalent paths. Where two fragments meet, a constant is per site, and is to be multiplied by both coverages. The adsorbate's atoms vibrate harmonically on a rigid slab, with imaginary modes and those under 50 cm⁻¹ raised to that, which understates the entropy of what is loosely bound.", "°C": [200, 300, 400], "forward": {"rev-vdW-DF2_zero_point_change_to_the_top_eV": -0.18, "rev-vdW-DF2_prefactor_over_the_top_at_300_°C_per_s": "6.6e+12", "log10_rate_constant_per_s": {"rev-vdW-DF2": [10.8, 11.2, 11.5], "r²SCAN+rVV10": [10.6, 11.0, 11.3], "optB88-vdW": [10.3, 10.8, 11.2], "RPBE": [9.9, 10.5, 10.9], "range": [0.9, 0.7, 0.6], "range_without_RPBE": [0.5, 0.4, 0.3]}}, "backward": {"rev-vdW-DF2_zero_point_change_to_the_top_eV": -0.07, "rev-vdW-DF2_prefactor_over_the_top_at_300_°C_per_s": "1.4e+13", "log10_rate_constant_per_s": {"rev-vdW-DF2": [-10.2, -6.1, -3.2], "r²SCAN+rVV10": [-11.6, -7.2, -4.1], "optB88-vdW": [-10.6, -6.4, -3.4], "RPBE": [-9.3, -5.3, -2.5], "range": [2.3, 1.9, 1.6], "range_without_RPBE": [1.4, 1.1, 0.9]}}}, "in_rev-vdW-DF2": {"apart": {"CH3NH*": "C to 1 Ti; H to 1 Ti; N to 3 Ti", "CH3N*": "C to 1 Ti; H to 1 Ti; N to 3 Ti", "H*": "H to 3 Ti"}, "along_the_path": {"before": {"eV_against_the_top_on_the_structures_mesh": -0.33, "parting_N5–H6_Å": 1.04, "bonded": "C to 1 Ti; H to 1 Ti; N to 3 Ti"}, "top": {"eV_against_the_top_on_the_structures_mesh": 0.0, "parting_N5–H6_Å": 1.33, "bonded": "C to 1 Ti; N to 3 Ti; H to 2 Ti"}, "after": {"eV_against_the_top_on_the_structures_mesh": -0.73, "parting_N5–H6_Å": 2.25, "bonded": "C to 1 Ti; N to 3 Ti; H to 1 Si"}}, "at_the_top": {"bonds_to_the_slab_Å": {"C1–Ti(s)": [2.56], "N5–Ti(s)": [2.07, 2.11, 2.11], "H6–Ti(s)": [2.02, 2.02]}, "own_bonds_Å": {"C1–H2": 1.14, "C1–H3": 1.1, "C1–H4": 1.1, "C1–N5": 1.45, "N5–H6": 1.33}, "bader_charge_e": -0.98, "bader_charges_e": {"C1": 0.31, "H2": -0.05, "H3": 0.03, "H4": 0.03, "N5": -1.32, "H6": 0.01}, "work_function_eV": {"clean": 4.54, "with_it": 4.18}, "d_band_centre_of_the_bonded_atoms_when_clean_eV": 0.95, "moment_of_the_cell_μB": {"clean": 2.07, "with_it": 3.42}, "largest_move_of_a_slab_atom_Å": 0.2, "wavenumbers_cm-1": "1281i 143 178 182 320 324 398 831 1010 1072 1087 1162 1343 1421 1486 2554 2934 2990", "structure_Å": "C1 0.00 0.00 2.19; H2 0.00 -1.12 2.00; H3 0.90 0.18 2.80; H4 -0.91 0.17 2.79; N5 0.00 0.74 0.94; H6 0.00 2.07 0.98; Ti(s) 0.00 -1.01 -0.16; Ti(s) -1.58 1.58 -0.18; Ti(s) 1.58 1.58 -0.18"}}, "doubts": ["Some of these results are doubtful; see the notes after them."], "notes_on_the_results": {"doubts": ["CH3NH* has no spin in r²SCAN+rVV10, which would make the slab a stronger magnet. Its energy includes rev-vdW-DF2's change with spin less the clean slab's, of -0.04 eV.", "CH3NH* had the program's warning on its electronic state: unconfirmed state.", "CH3N* has no spin in r²SCAN+rVV10, which would make the slab a stronger magnet. Its energy includes rev-vdW-DF2's change with spin less the clean slab's, of -0.02 eV.", "CH3N* had the program's warning on its electronic state: unconfirmed state.", "H* has no spin in r²SCAN+rVV10, which would make the slab a stronger magnet. Its energy includes rev-vdW-DF2's change with spin less the clean slab's, of -0.03 eV.", "H* had the program's warning on its electronic state: changed order, unconfirmed state.", "The top has no spin in r²SCAN+rVV10, which would make the slab a stronger magnet. Its energy includes rev-vdW-DF2's change with spin less the clean slab's, of -0.04 eV.", "The top had the program's warning on its electronic state: unconfirmed state."]}, "run_times": ["a search for a fragment's poses with the learned potential PET-MAD (96 atoms): 195 s on 16 vCPUs (Intel Xeon).", "a search for a step's saddles with the learned potential PET-MAD (96 atoms): 1,473 s on 16 vCPUs (Intel Xeon).", "rev-vdW-DF2 search for a saddle and its ends in our DFT code, with the learned potential PET-MAD choosing the steps, 2 runs (96 atoms): 2,601 to 2,929 s each on 16 vCPUs (Intel Xeon).", "rev-vdW-DF2 relaxation of a slab in our DFT code (90 atoms): 360 s on 16 vCPUs (AMD EPYC).", "rev-vdW-DF2 single point on a slab in our DFT code, with a search for lower electronic states, 5 runs (90 to 96 atoms): 38 to 9,352 s each on 16 vCPUs (AMD EPYC, Intel Xeon).", "r²SCAN+rVV10 single point on a slab in our DFT code, with a search for lower electronic states, 2 runs (90 to 96 atoms): 334 to 471 s each on 16 vCPUs (Intel Xeon).", "optB88-vdW single point on a slab in our DFT code, with a search for lower electronic states, 2 runs (90 to 96 atoms): 889 to 1,759 s each on 16 vCPUs (AMD EPYC).", "RPBE single point on a slab in our DFT code, with a search for lower electronic states, 2 runs (90 to 96 atoms): 604 to 1,175 s each on 16 vCPUs (AMD EPYC).", "searches for saddles and their ends with a learned potential, and not DFT (96 atoms): 25 s on one shared H100.", "rev-vdW-DF2 force constants of an adsorbate by finite differences in our DFT code (96 atoms): 1,505 s on 16 vCPUs (AMD EPYC)."]}